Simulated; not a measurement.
{"formula": "CaCu5Si2", "space_group": "Immm", "property": "plasma frequency and Fermi velocity", "method": {"name": "r²SCAN", "program": "The DFT code and BoltzTraP2 26.3.1", "known_error": "In our tests on 28 metals, its plasma frequencies missed the measured ones by 13% in the median and were mostly too high, most of all in the magnets Fe and FeSn, at 1.7 and 2.6 times the measured."}, "notes": ["BoltzTraP2 interpolated the bands from 749 irreducible k-points. The sums over the Fermi surface are at 300 K, without spin–orbit coupling. The plasma frequency is Drude's, unscreened. All electrons are taken to have one mean free path λ, which isn't calculated. Correlations that make electrons heavier are left out."], "values": {"plasma_frequency_eV": 5.75, "rms_fermi_velocity_1e5_m_per_s": 7.26, "resistivity_times_mean_free_path_1e-16_ohm_m2": 11.2, "lowest_plasma_frequency_eV": 5.41, "highest_plasma_frequency_eV": 6.08, "resistivity_times_mean_free_path_along_best_axis_1e-16_ohm_m2": 10.1, "resistivity_times_mean_free_path_along_worst_axis_1e-16_ohm_m2": 12.3}, "structure": {"cell": {"a": 3.847, "b": 6.71, "c": 9.111}, "sites": [["Ca", "2a", 0, 0, 0], ["Cu", "2d", 0.5, 0, 0.5], ["Cu", "8l", 0, 0.1814, 0.35], ["Si", "4j", 0.5, 0, 0.2493]], "relaxed_in": "r²SCAN", "starting_structure": "a calculated one from the Alexandria database"}, "ground_state": {"method": "r²SCAN", "program": "dft", "energy_above_hull_meV_per_atom": 62, "magnetic_order": "none"}, "notes_on_the_results": {"notes": ["The plasma frequency is 6.08 eV along a, 5.75 along b and 5.41 along c, with a root mean square of 5.75. On their own k-mesh, these sums have 0.35 states per eV and atom at the Fermi level.", "The resistivity times λ is 10.1 × 10⁻¹⁶ Ω m² along a, 11.4 along b and 12.3 along c, with a harmonic mean of 11.2."]}, "run_times": {"this_property": ["r²SCAN single point with band energies (8 atoms, 360 k-points, bands at 114 k-points): 17 s on 4 vCPUs (AMD EPYC).", "r²SCAN single point with band energies, 4 runs (8 atoms, 360 k-points): from 8 s to 15 s (both of those: bands at 320 k-points) on 16 vCPUs (AMD EPYC), summing to 46 s.", "BoltzTraP2, band interpolation and Boltzmann transport, 3 runs (8 atoms, 5 bands): from 9 s (114 irreducible k-points) to 10 s (749 irreducible k-points) on 4 vCPUs (AMD EPYC), summing to 28 s.", "Together these used 15 vCPU-minutes."]}}